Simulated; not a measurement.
{"formula": "Ag2InGa2", "space_group": "C2/m", "property": "plasma frequency and Fermi velocity", "method": {"name": "r²SCAN", "program": "The DFT code and BoltzTraP2 26.3.1", "known_error": "In our tests on 28 metals, its plasma frequencies missed the measured ones by 13% in the median and were mostly too high, most of all in the magnets Fe and FeSn, at 1.7 and 2.6 times the measured."}, "notes": ["BoltzTraP2 interpolated the bands from 4577 irreducible k-points. The sums over the Fermi surface are at 300 K, without spin–orbit coupling. The plasma frequency is Drude's, unscreened. All electrons are taken to have one mean free path λ, which isn't calculated. Correlations that make electrons heavier are left out."], "caution": "The crystal's structure or ground state is in some doubt; see the notes after the results.", "structure": {"cell": {"a": 5.669, "b": 7.39, "c": 5.079, "beta": 106.44}, "sites": [["Ag", "4g", 0, 0.1964, 0], ["In", "2c", 0, 0, 0.5], ["Ga", "4i", 0.4187, 0, 0.2389]], "relaxed_in": "r²SCAN", "starting_structure": "a calculated one from the Alexandria database"}, "values": {"plasma_frequency_eV": 7.1, "rms_fermi_velocity_1e5_m_per_s": 11.2, "resistivity_times_mean_free_path_1e-16_ohm_m2": 11.5, "lowest_plasma_frequency_eV": 5.94, "highest_plasma_frequency_eV": 8.12, "resistivity_times_mean_free_path_along_best_axis_1e-16_ohm_m2": 8.93, "resistivity_times_mean_free_path_along_worst_axis_1e-16_ohm_m2": 16.1}, "ground_state": {"method": "r²SCAN", "program": "dft", "energy_above_hull_meV_per_atom": 92, "magnetic_order": "none"}, "notes_on_the_results": {"notes": ["The plasma frequency is 8.12 eV at 3° from c, 7.07 at 3° from the normal to the bc plane and 5.94 along b, with a root mean square of 7.10. On their own k-mesh, these sums have 0.31 states per eV and atom at the Fermi level.", "The resistivity times λ is 8.93 × 10⁻¹⁶ Ω m² at 6° from c, 11.4 at 6° from the normal to the bc plane and 16.1 along b, with a harmonic mean of 11.5.", "The remaining notes are on the crystal's structure and ground state.", "Another structure of this formula, one built by analogy with a form of Au₂InGa₂, in space group P6_3/mmc, lies 12 meV per atom below the crystal."]}, "run_times": {"this_property": ["r²SCAN single point with band energies (5 atoms, 486 k-points, bands at 192 k-points): 18 s on 4 vCPUs (AMD EPYC).", "r²SCAN single point with band energies, 8 runs (5 atoms, 486 k-points): from 7 s (bands at 320 k-points) to 13 s (bands at 1,526 k-points) on 16 vCPUs (AMD EPYC), summing to 82 s.", "BoltzTraP2, band interpolation and Boltzmann transport, 3 runs (5 atoms, 4 bands): from 9 s (192 irreducible k-points) to 16 s (1,438 irreducible k-points) on 4 vCPUs (AMD EPYC), summing to 35 s.", "BoltzTraP2, band interpolation and Boltzmann transport (5 atoms, 4 bands, 4,577 irreducible k-points): 55 s on 32 vCPUs (Intel Xeon).", "Together these used 55 vCPU-minutes."]}}